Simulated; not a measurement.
{"formula": "HfC", "space_group": "Fm-3m", "property": "relaxed structure and ground state", "method": {"name": "r²SCANh", "program": "dft", "in_general": "The crystal is relaxed with density functional theory in a plane-wave PAW code, using r²SCANh, a hybrid of r²SCAN with a tenth of exact exchange, with spin. DFT starts from a learned potential's guess (PET-MAD or PET-OMat) where that lies near the starting structure, and from the starting structure too where the guess goes far. A few collinear magnetic orders are tried wherever a moment survives, and the relaxation keeps the starting symmetry unless such an order lowers it. All this is at 0 K, for perfectly ordered crystals, without zero-point energy, spin–orbit coupling, a Hubbard U or long-range dispersion forces. Here r²SCAN relaxes each crystal first and searches its magnetic orders. r²SCANh then relaxes it again on a coarser k-mesh, and its energy is corrected to the usual mesh by the change that r²SCAN shows between the two. That leaves an error of about 2 meV per atom in an insulator, and up to 20 in a metal. Where both functionals give a crystal no moments and a gap of over 0.15 eV, and r²SCAN shows that the coarser mesh displaces its structure, that is corrected in the same way."}, "notes": ["r²SCANh began from r²SCAN's result, and ran on a coarser k-mesh. Its energy is corrected to the usual mesh by the change that r²SCAN shows between the two, which in a metal leaves it uncertain by 5 to 20 meV per atom."], "values": {"volume_Å3_per_atom": 12.49, "density_g_per_cm3": 12.67, "formation_energy_eV_per_atom": -1.102, "band_gap_eV": 0.0, "magnetic_order": "none"}, "structure": {"cell": {"a": 4.64}, "sites": [["Hf", "4a", 0, 0, 0], ["C", "4b", 0.5, 0.5, 0.5]], "relaxed_in": "r²SCANh", "starting_structure": "a calculated one from the Materials Project", "before_relaxation": {"space_group": "Fm-3m", "cell": {"a": 4.634}, "sites": [["Hf", "4a", 0, 0, 0], ["C", "4b", 0.5, 0.5, 0.5]]}}, "notes_on_the_results": {"notes": ["Relaxed HfC: space group Fm-3m, 2 atoms in the primitive cell, 12.49 Å³ per atom, 12.67 g/cm³", "Neighbours: Hf has 6 C at 2.32 Å and 12 Hf at 3.28 Å [HfC₆ octahedron]. C has 6 Hf at 2.32 Å.", "Formation energy: −1.102 eV per atom, from hcp Hf (space group P6_3/mmc) and graphite (space group P6_3/mmc).", "Magnetism: no moments. No lower state with moments came from a search in r²SCAN.", "r²SCAN had relaxed the crystal to 12.49 Å³ per atom.", "Band gap (r²SCANh): none, so it is a metal."]}, "run_times": {"this_calculation": ["r²SCAN single point, 6 runs (2 atoms): from 1 s (12×12×12 k-mesh) to 6 s (13×13×13 k-mesh, spin-polarised, light settings) on 4 vCPUs, summing to 19 s.", "r²SCAN relaxation, 2 runs (2 atoms, 4 steps): 6 s (15×15×15 k-mesh) and 12 s (20×20×20 k-mesh) on 4 vCPUs (Intel Xeon).", "r²SCANh relaxation (2 atoms, 12×12×12 k-mesh, 4 steps): 2.7 min on 16 vCPUs (AMD EPYC).", "Together these used 46 vCPU-minutes."]}}